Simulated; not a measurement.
{"formula": "Fr4TlF5", "space_group": "I4", "property": "band gap", "method": {"name": "HSE06, without phonons or spin–orbit coupling, but for the values that name the coupling", "program": "dft"}, "notes": ["HSE06's band edges were sought on its k-mesh, at points where the ground state's bands lie at or near their edges, and where its own levels pointed to a narrower gap. So a place that symmetry doesn't fix is usually taken from those bands, and is only rough.", "The change that spin–orbit coupling makes to the gap is from HSE06 made self-consistent with it.", "In our tests on five halides of Tl or Pb, HSE06's gap with the coupling was 0.4 to 1.0 eV narrower than the measured one.", "Coordinates of k are in the reciprocal axes of the conventional cell.", "The remaining notes are on the crystal's structure and ground state.", "Nearly all the compounds of Fr from which the hull is built are copies of like elements' compounds, so a missing competing phase is likelier than usual."], "values": {"band_gap_eV": 5.64, "gap_type": "indirect", "valence_top_at": "zone-boundary point k = (0.5, 0.5, 0.5)", "conduction_bottom_at": "zone-boundary point k = (0.5, 0.5, 0)", "least_direct_gap_eV": 5.82, "least_direct_gap_at": "near k = (0.03, 0.26, 0.45)", "band_gap_with_spin_orbit_eV": 5.49, "least_direct_gap_with_spin_orbit_eV": 5.56}, "structure": {"cell": {"a": 9.475, "c": 6.174}, "sites": [["Fr", "8c", 0.0995, 0.2964, 0], ["Tl", "2a", 0, 0, 0.5155], ["F", "2a", 0, 0, 0.1322], ["F", "8c", 0.0925, 0.2843, 0.4976]], "relaxed_in": "r²SCAN", "starting_structure": "a guess, made by putting other elements into another crystal's structure, with its cell estimated from like compounds, by learned potentials and a fit to DFT's volumes"}, "ground_state": {"method": "r²SCAN", "program": "dft", "energy_above_hull_meV_per_atom": 13, "band_gap_eV": 4.96, "band_gap_with_spin_orbit_eV": 4.75, "magnetic_order": "none"}, "notes_on_the_results": {"on_the_method": {"known_error": "In our tests on ten ionic halides to which it gave 4 to 6 eV, HSE06 was 1.1 to 2.6 eV narrower than the measured band gap."}}, "run_times": {"this_property": ["HSE06 single point with band energies, 2 runs (10 atoms, 3×3×3 k-mesh): 16 s (bands at 7 k-points) and 27 s (bands at 4 k-points) on 16 vCPUs (Intel Xeon).", "HSE06+SOC single point with band energies (10 atoms, 3×3×3 k-mesh, bands at 4 k-points): 20 min on 32 vCPUs (Intel Xeon).", "Together these used 11 vCPU-hours."]}}